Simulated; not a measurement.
{"formula": "Sr2Pd2Sn", "space_group": "Fdd2", "property": "relaxed structure and formation energy", "method": {"name": "r²SCAN", "program": "dft", "known_error": "On alloys and other crystals with few anions or none in our tests, it missed measured formation enthalpies by 0.05 eV per atom and volumes by 1.5% on average. Its competing phases and elements may have used any of our builds. Put on one zero, their energies agreed within 0.13 meV per atom in nine of ten, but about one magnetic run in fifty ended in another state."}, "notes": ["A learned potential took the relaxation's first steps, and DFT finished it. No distortion of lower symmetry was looked for, except any that an order of spins or orbitals brings, so the crystal may be unstable against one.", "The values with spin–orbit coupling rest on a further run, with no atom moved. All the others leave it out.", "The hull is built from a list of measured and predicted phases of these elements, in the same method. Most of those were relaxed by a learned potential and then loosely by DFT, which in a few left the potential's cell as it was.", "In our tests the cohesive energies of 22 transition metals missed by 0.4 eV per atom on average, and a compound carries its elements' errors in proportion.", "The states at the Fermi level are averaged over about 0.1 eV.", "The formation energy is relative to fcc Sr (ferromagnetic in r²SCAN, unlike the real metal; the moments lower that metal by about 8 meV per Sr atom), fcc Pd (ferromagnetic in r²SCAN, unlike the real metal; the moments lower that metal by about 10 meV per Pd atom) and grey Sn.", "r²SCAN puts grey tin, the reference for Sn, about 0.1 eV per atom too far below white tin, the metal (against the real difference in Mehl et al., arXiv:2010.07168). So a metal's formation energy can be about 0.1 eV too high for each Sn atom, as our fit to measured intermetallics also finds, with a wide scatter. That changes its energy above the hull only where elemental Sn is a competing phase."], "caution": "Some of these results are doubtful; see the notes after them.", "values": {"formation_energy_eV_per_atom": -0.787, "energy_above_hull_meV_per_atom": 0, "cohesive_energy_eV_per_atom": 3.8, "band_gap_eV": 0.0, "states_at_fermi_level_per_eV_per_atom": 0.09, "unenhanced_sommerfeld_coefficient_mJ_per_K2_per_mol_of_atoms": 0.21, "density_g_per_cm3": 6.49, "volume_Å3_per_atom": 25.92, "magnetic_order": "none", "formation_energy_with_spin_orbit_eV_per_atom": -0.783, "band_gap_with_spin_orbit_eV": 0.0, "states_at_fermi_level_with_spin_orbit_per_eV_per_atom": 0.09, "dimensions_of_bonding": 3, "is_polar": true, "nearest_neighbours_Å": {"Pd–Sn": 2.69, "Sr–Pd": 3.21}, "neighbours": {"Sr": "6 Pd at 3.21 to 3.35 Å, 4 Sn at 3.55 to 3.74 Å and 5 Sr (2 at 3.80, 1 at 3.90 and 2 at 3.95 Å)", "Pd": "2 Sn at 2.69 and 2.70 Å (143° apart), 2 Pd at 3.04 Å and 6 Sr at 3.21 to 3.35 Å", "Sn": "4 Pd (2 at 2.69 and 2 at 2.70 Å) and 8 Sr at 3.55 to 3.74 Å [icosahedron]"}, "lowest_mixture_of_other_formulas": [{"formula": "Sr3Pd2Sn2", "space_group": "Pbcm", "share_of_atoms": 0.7, "formation_energy_eV_per_atom": -0.81, "structure_is_from": "Alexandria"}, {"formula": "SrPd2", "space_group": "Fd-3m", "share_of_atoms": 0.3, "formation_energy_eV_per_atom": -0.661, "structure_is_from": "the Materials Project"}], "energy_above_that_mixture_meV_per_atom": -22}, "structure": {"cell": {"a": 10.605, "b": 16.4, "c": 5.961}, "sites": [["Sr", "16b", 0.082, 0.2018, 0], ["Pd", "16b", 0.0858, 0.1254, 0.5037], ["Sn", "8a", 0, 0, 0.2532]], "relaxed_in": "r²SCAN", "before_relaxation": {"source": "a calculated one, made by putting other elements into a structure from the Materials Project or the Crystallography Open Database and relaxing it with the learned potential PET-OMat", "space_group": "Fdd2", "cell": {"a": 10.607, "b": 16.713, "c": 5.978}, "sites": [["Sr", "16b", 0.0821, 0.2008, 0], ["Pd", "16b", 0.0848, 0.1261, 0.5013], ["Sn", "8a", 0, 0, 0.2554]]}}, "notes_on_the_results": {"notes": ["Learned potentials relaxed some other structures of this formula and put them higher, and DFT didn't calculate them, so one may still be lower. The nearest is in space group C2/c, and is estimated to lie about 15 meV per atom higher.", "The relaxed crystal is itself among the listed phases, one from our own calculations.", "No lower state came from starting with parallel spins.", "It has no gap, as the valence and conduction bands overlap, by at least 0.29 eV.", "With spin–orbit coupling it has no gap, as the valence and conduction bands overlap by at least 0.29 eV. Without it there is none, as they overlap by at least 0.29 eV. The two overlaps come from different k-points, so a change in them needn't all be the coupling's."]}, "run_times": {"relaxation_and_ground_state": ["The learned potential PET-MAD, first guess at the structure, which DFT may not use (10 atoms): 12 s on 4 vCPUs (AMD EPYC).", "r²SCAN single point, 5 runs (10 atoms): from 15 s (144 k-points, light settings) to 82 s (324 k-points) on 4 vCPUs (Intel Xeon), summing to 3.6 min.", "r²SCAN relaxation (10 atoms, 160 k-points, 5 steps): 14 s on 16 vCPUs (AMD EPYC).", "r²SCAN single point with band energies, 3 runs (10 atoms, 192 k-points): from 47 s (bands at 147 k-points) to 57 s (bands at 8 k-points) on 4 vCPUs (Intel Xeon), summing to 2.7 min.", "r²SCAN single point with band energies (10 atoms, 192 k-points, bands at 603 k-points): 27 s on 16 vCPUs (AMD EPYC).", "r²SCAN single point with density of states (10 atoms, 75 k-points, 600-point k-mesh for the density of states): 32 s on 4 vCPUs (AMD EPYC).", "r²SCAN+SOC single point with density of states (10 atoms, 75 k-points, 600-point k-mesh for the density of states): 35 s on 16 vCPUs (AMD EPYC).", "r²SCAN+SOC single point with band energies (10 atoms, 75 k-points, bands at 13 k-points): 22 s on 16 vCPUs (AMD EPYC).", "Together these used 54 vCPU-minutes."]}}